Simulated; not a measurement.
{"formula": "ZrTaSi2As2", "space_group": "P4mm", "property": "relaxed structure and formation energy", "method": {"name": "r²SCAN", "program": "dft", "known_error": "On compounds other than oxides and halides in our tests, it missed measured formation enthalpies by 0.06 eV per atom and volumes by 1.6% on average. Its competing phases and elements may have used any of our builds. Put on one zero, their energies agreed within 0.13 meV per atom in nine of ten, but about one magnetic run in fifty ended in another state."}, "notes": ["A learned potential took the relaxation's first steps, and DFT finished it. No distortion of lower symmetry was looked for, except any that an order of spins or orbitals brings, so the crystal may be unstable against one.", "The values with spin–orbit coupling rest on a further run, with no atom moved. All the others leave it out.", "The hull is built from a list of measured and predicted phases of these elements, in the same method. Most of those were relaxed by a learned potential and then loosely by DFT, which in a few left the potential's cell as it was.", "In our tests the cohesive energies of 22 transition metals missed by 0.4 eV per atom on average, and a compound carries its elements' errors in proportion.", "The states at the Fermi level are averaged over about 0.1 eV.", "A label such as As1 counts that element's sites, in the structure's order.", "Our list of phases has no other structure of this formula, so none was compared."], "values": {"formation_energy_eV_per_atom": -0.687, "energy_above_hull_meV_per_atom": 31, "cohesive_energy_eV_per_atom": 5.47, "band_gap_eV": 0.0, "states_at_fermi_level_per_eV_per_atom": 0.25, "unenhanced_sommerfeld_coefficient_mJ_per_K2_per_mol_of_atoms": 0.58, "density_g_per_cm3": 7.76, "volume_Å3_per_atom": 17.05, "magnetic_order": "none", "formation_energy_with_spin_orbit_eV_per_atom": -0.685, "band_gap_with_spin_orbit_eV": 0.0, "states_at_fermi_level_with_spin_orbit_per_eV_per_atom": 0.25, "dimensions_of_bonding": 3, "is_polar": true, "nearest_neighbours_Å": {"Si–Si": 2.51, "Ta–Si": 2.69, "Ta–As": 2.71, "Zr–As": 2.74}, "neighbours": {"Zr": "5 As (4 at 2.74 and 1 at 2.88 Å), 4 Si at 2.82 Å and 4 Zr at 3.55 Å", "Ta": "4 Si at 2.69 Å, 5 As (4 at 2.71 and 1 at 2.82 Å) and 4 Ta at 3.55 Å", "Si": "4 Si at 2.51 Å, 2 Ta at 2.69 Å and 2 Zr at 2.82 Å", "As1": "4 Ta at 2.71 Å, 1 Zr at 2.88 Å and 4 As at 3.08 Å", "As2": "4 Zr at 2.74 Å, 1 Ta at 2.82 Å and 4 As at 3.08 Å"}, "lowest_mixture_of_other_formulas": [{"formula": "TaSiAs", "space_group": "P4/nmm", "share_of_atoms": 0.5, "formation_energy_eV_per_atom": -0.547, "structure_is_from": "the Materials Project"}, {"formula": "ZrAs", "space_group": "P6_3/mmc", "share_of_atoms": 0.333, "formation_energy_eV_per_atom": -1.332, "structure_is_from": "the Materials Project"}, {"formula": "Si", "share_of_atoms": 0.167}], "energy_above_that_mixture_meV_per_atom": 31}, "structure": {"cell": {"a": 3.548, "c": 8.125}, "sites": [["Zr", "1a", 0, 0, 0], ["Ta", "1b", 0.5, 0.5, 0.4815], ["Si", "2c", 0.5, 0, 0.7304], ["As", "1a", 0, 0, 0.3549], ["As", "1b", 0.5, 0.5, 0.1344]], "relaxed_in": "r²SCAN", "before_relaxation": {"source": "a calculated one from the Open Quantum Materials Database", "space_group": "P4mm", "cell": {"a": 3.561, "c": 8.16}, "sites": [["Zr", "1a", 0, 0, 0], ["Ta", "1b", 0.5, 0.5, 0.4835], ["Si", "2c", 0.5, 0, 0.7321], ["As", "1a", 0, 0, 0.3559], ["As", "1b", 0.5, 0.5, 0.1365]]}}, "notes_on_the_results": {"notes": ["Through its 5 As, Zr shares edges with 4 Zr and 4 Ta, and corners with 4 Zr (Zr–As–Zr 133°). Through its 5 As, Ta shares edges with 4 Zr and 4 Ta, and corners with 4 Ta (Ta–As–Ta 135°). That count leaves out Si.", "The formation energy is relative to ω-Zr (lower in r²SCAN than its usual form), bcc Ta, diamond Si and black As (not its usual form).", "No lower state came from starting with parallel or opposed spins."]}, "run_times": {"relaxation_and_ground_state": ["The learned potential PET-MAD, first guess at the structure, which DFT may not use (6 atoms): 10 s on 4 vCPUs (Intel Xeon).", "r²SCAN single point, 13 runs: from 6 s (6 atoms, 300 k-points, light settings) to 31 s (12 atoms, 192 k-points, spin-polarised, light settings) on 4 vCPUs (AMD EPYC), summing to 2.8 min.", "r²SCAN relaxation (6 atoms, 384 k-points, 6 steps): 15 s on 4 vCPUs (AMD EPYC).", "r²SCAN relaxation (6 atoms, 800 k-points, 4 steps): 8 s on 16 vCPUs (AMD EPYC).", "r²SCAN single point with band energies (6 atoms, 432 k-points, bands at 205 k-points): 27 s on 4 vCPUs (AMD EPYC).", "r²SCAN single point with density of states (6 atoms, 216 k-points, 1,728-point k-mesh for the density of states): 14 s on 4 vCPUs (AMD EPYC).", "r²SCAN+SOC single point with density of states (6 atoms, 216 k-points, 1,728-point k-mesh for the density of states): 17 s on 16 vCPUs (AMD EPYC).", "Together these used 22 vCPU-minutes."]}}